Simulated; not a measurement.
{"formula": "Cd2ZnTe3", "space_group": "Cc", "property": "point defect", "of": {"defect": "Sm on Cd's site", "site": ["Cd", "4a", 0, 0.0845, 0]}, "method": {"name": "HSE06 supercell at one k-point, with the atoms held where r²SCAN+rVV10 left them after a search in PBEsol, and corrected for its size, with the 4f electrons of Sm held in the core, as many as Sm³⁺ has", "program": "VASP 6.6.1, with our DFT code for the band gap and the permittivities, and pydefect 0.10.1 for the correction", "known_error": "This sort of defect wasn't checked systematically, but donors' levels deeper than 0.1 eV were 0.3 eV from measured ones on average, and anion vacancies' 0.5 eV; any level at which the 4f shell of Sm gains or loses an electron is missing, and so is any charge that needs one."}, "notes": ["Charges from +1 to −1 were calculated, in a supercell of 48 atoms whose images lie 11.9 Å apart. There, at one mean-value k-point, away from Γ, VASP relaxed eleven defect structures with PBEsol, and then, with r²SCAN+rVV10, the best at each charge that the defect held. A relaxation stops, often at its first step in the second functional, once it is predicted to gain under 4 meV more in the first or 8 meV in the second, and that gain is counted. One that runs out of steps may have up to 50 meV left. The size correction (after Kumagai and Oba) uses a static permittivity of 10.5 to 10.6 by axis. Of two sites it is on the one that is lowest at a charge of +1, by 0.01 eV in PBEsol. Its other charges were started only there, and on another site its levels may differ.", "Only the nearest neighbours are listed, so longer bonds may be left out.", "A shallow level's depth isn't the hybrid's own, since the model takes its mass and permittivity from the study in r²SCAN.", "The remaining notes are on the crystal's structure and ground state.", "The gap in r²SCAN+rVV10 is typically 20 to 30% too narrow, by our tests.", "With spin–orbit coupling a gap in r²SCAN+rVV10 is usually too narrow, so it needn't be nearer the real one than the gap without."], "values": {"host_band_gap_eV": 1.76, "stable_charges": [1, 0], "transition_levels": [{"charges": "+1/0", "above_valence_band_eV": 1.75, "below_conduction_band_eV": 0.01, "kind": "shallow donor"}]}, "structure": {"cell": {"a": 7.791, "b": 13.542, "c": 7.771, "beta": 109.16}, "sites": [["Cd", "4a", 0, 0.0845, 0], ["Cd", "4a", 0.0022, 0.2542, 0.4994], ["Zn", "4a", 0.0006, 0.4203, 0.9987], ["Te", "4a", 0.1166, 0.4253, 0.3602], ["Te", "4a", 0.1208, 0.2601, 0.8823], ["Te", "4a", 0.1423, 0.0843, 0.3832]], "relaxed_in": "r²SCAN+rVV10", "starting_structure": "a calculated one from the Alexandria database"}, "ground_state": {"method": "r²SCAN+rVV10", "program": "our DFT code", "energy_above_hull_meV_per_atom": 4, "magnetic_order": "none"}, "notes_on_the_results": {"notes": ["VASP then ran HSE06 on four of the defect's structures and on the perfect cell, with the atoms held. Those are the states that were stable in r²SCAN or might become so, and the hybrid hasn't tested any other charge. The valence-band top is the perfect cell's highest level, moved by r²SCAN's step from its k-point to the true top, and the gap of 1.8 eV is HSE06's by our DFT code. These values leave out spin–orbit coupling, which narrows the ground state's gap by 0.26 eV.", "As the Fermi level rises through the gap, the defect's charge goes from +1 to 0. (+1/0) is shallow: no deeper state of its electron was found, and a hydrogen-like model with a calculated band mass of 0.11 free-electron masses binds it by roughly 0.014 eV. No negative state was found to be stable in the gap (though the crossing (+1/−1) lies only 0.30 eV inside the conduction band).", "Counting from the valence-band top, the study from r²SCAN+rVV10's energies, in the same gap, has (+1/0) shallow, about 0.014 eV from the conduction-band bottom by a hydrogen-like model.", "At a charge of +1, it has 4 Te at 2.98 Å, where Cd had 4 Te at 2.82 Å.", "The 4f electrons of Sm are held in the core, so any band edge, level or trapping that they would bring is left out. At a charge of −1 the extra electrons spread widely from each of the search's usual starting structures that settled in PBEsol, whose conduction band lies too low. So three distorted starting structures were relaxed again at a k-point where that band lies 0.28 eV higher. The lowest structure that kept those electrons localised was relaxed in r²SCAN+rVV10 at the usual k-point, and kept them there too."]}, "run_times": {"this_property": ["Our DFT code, r²SCAN single point, 2 runs (12 atoms): 16 s (3×3×3 k-mesh) and 49 s (108 k-points) on 4 vCPUs (AMD EPYC).", "Our DFT code, r²SCAN single point with band energies (12 atoms, 3×3×3 k-mesh, bands at 80 k-points): 20 s on 16 vCPUs (AMD EPYC).", "Our DFT code, r²SCAN single point with band energies, 2 runs (12 atoms): 19 s (3×3×3 k-mesh, bands at 5 k-points) and 30 s (60 k-points, bands at 4 k-points) on 4 vCPUs.", "Our DFT code, HSE06 single point (12 atoms, 36 k-points): 2.8 min on 16 vCPUs (AMD EPYC).", "Our DFT code, r²SCAN DFPT Γ-point phonons, permittivity and Born charges with their ground state (12 atoms, 4×4×4 k-mesh, 6×6×6 k-mesh for the density and further k-points of its own for the field's response): 3.5 min on 16 vCPUs (AMD EPYC).", "pydefect, finite-size charge corrections, 16 runs: 2 to 3 s each on 4 vCPUs (AMD EPYC), summing to 36 s.", "Its runs, timed or not, include those on the perfect crystal, and the semilocal search for the defect's structures."]}}